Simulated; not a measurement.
{"formula": "LaNi2RhGa4", "space_group": "R-3m", "property": "Bader charges", "method": {"name": "r²SCAN, with Bader's analysis of the density", "program": "our DFT code", "known_error": "In our tests on over 100 crystals, our DFT code's and VASP's mean charges of an element differed by 0.01 e in the median, and by about 0.3 e at most, in perchlorates, where our DFT code's match a calculation with all the electrons."}, "notes": ["Sites are numbered by element in the order of the structure's list, and are given only where an element's atoms differ by 0.05 e or more.", "A Bader charge is not an oxidation state: in a salt it's usually smaller, and in an alloy it also counts how the atoms share the space.", "Our own script averages the atoms' charges, and gives any maximum of the density on a bond between two like atoms of a non-metal or metalloid to those atoms.", "Electrons between the atoms, as in an electride, count as an atom's unless the density has a maximum there."], "structure": {"cell": {"a": 4.099, "c": 27.408}, "sites": [["La", "3a", 0, 0, 0], ["Ni", "6c", 0, 0, 0.2262], ["Rh", "3b", 0, 0, 0.5], ["Ga", "6c", 0, 0, 0.1306], ["Ga", "6c", 0, 0, 0.4067]], "relaxed_in": "r²SCAN", "starting_structure": "a calculated one from the Alexandria database"}, "values": {"mean_charges_e": {"La": 1.44, "Ni": -0.43, "Rh": -0.78, "Ga": 0.05}, "charges_of_unlike_sites_e": {"Ga1": 0.41, "Ga2": -0.3}, "mean_basin_volumes_Å3": {"La": 23.9, "Ni": 14.6, "Rh": 16.3, "Ga": 15.9}}, "ground_state": {"method": "r²SCAN", "program": "our DFT code", "energy_above_hull_meV_per_atom": 75, "magnetic_order": "none"}, "run_times": {"this_property": ["Our DFT code, r²SCAN single point with Bader charges (8 atoms, 722 k-points): 21 s on 4 vCPUs (AMD EPYC)."]}}